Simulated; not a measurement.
{"formula": "BaPd2S4", "space_group": "P2_1/m", "property": "vacancy", "of": {"defect": "Pd vacancy", "site": ["Pd", "2e", 0.517, 0.25, 0.0109], "charge": 0}, "method": {"name": "r²SCAN supercell, relaxed in a fixed cell", "program": "dft", "known_error": "In 25 pure metals the vacancy's energy was 0.3 eV from the measured one on average and up to 1.1 eV off, and five vacancies other than O's in compounds with a gap were 0.2 to 1.1 eV too low; no alloy or metallic compound was checked, and of magnetic compounds only two oxides, whose O vacancies were 0.3 and 0.9 eV too high."}, "notes": ["It is in a supercell of 84 atoms that repeats every 13.4 Å.", "In the compound the chemical potential of Pd is at most its element's, and wherever it is lower, the vacancy costs less by as much.", "Only the neutral defect was calculated, though in a crystal with a gap a charged one may cost less.", "An element's sites are numbered in the order in which the structure lists them."], "structure": {"cell": {"a": 6.753, "b": 6.82, "c": 7.269, "beta": 110.05}, "sites": [["Ba", "2e", 0.285, 0.25, 0.4945], ["Pd", "2a", 0, 0, 0], ["Pd", "2e", 0.517, 0.25, 0.0109], ["S", "2e", 0.0263, 0.25, 0.7876], ["S", "2e", 0.7964, 0.25, 0.5094], ["S", "4f", 0.3675, 0.0046, 0.1443]], "relaxed_in": "r²SCAN", "starting_structure": "a calculated one from the Materials Project"}, "values": {"formation_energy_with_its_atom_put_in_its_element_eV": 2.5, "element_as": "fcc Pd (space group Fm-3m, ferromagnetic in r²SCAN, unlike the real metal; the moments lower that metal by about 10 meV per Pd atom)", "change_of_net_moment_muB": 0.0}, "ground_state": {"method": "r²SCAN", "program": "dft", "energy_above_hull_meV_per_atom": 0, "magnetic_order": "none"}, "notes_on_the_results": {"notes": ["Of the sites that DFT relaxed, the cheapest is Pd2. With no atom moved, it would take 3.07 eV in a run without spin, and perhaps far less with spin.", "Relaxing moves the nearest atoms: 4 S by between 0.06 Å inwards and 0.11 Å outwards.", "The crystal's gap in r²SCAN is 1.07 eV, and the vacancy leaves 2.0 empty states in it, about 0.5 eV above the valence band.", "A learned potential (PET-OMat) gave DFT its first guesses, and found no other low minimum by pushing the atoms around this vacancy. Five further starting structures for DFT had a new bond between two of the vacancy's anions. Those gave no clearly lower form. Also relaxed: Pd1 from a starting structure with bonded anions, 0.17 eV higher (its largest move is S's 0.13 Å); Pd1 from its first guess, 0.25 eV higher (its largest move is Ba's 0.07 Å); Pd1 from a starting structure with bonded anions, 0.29 eV higher (its largest move is S's 0.97 Å, its shortest new contact is S–S at 2.25 Å and its highest filled level lies about 0.4 eV above the valence band); Pd2 from a starting structure with bonded anions, 0.31 eV higher. A hybrid might put the form with bonded anions lowest, since a functional without exact exchange favours holes that are spread out. HSE with 34.5% exact exchange and spin–orbit coupling puts the Te–Te pair of CdTe's Cd vacancy 0.52 eV under the tetrahedral form (Kavanagh et al., arXiv:2103.00984).", "The remaining notes are on the crystal's structure and ground state.", "At its size, the gap in r²SCAN is typically 20 to 40% too narrow, by our tests, and can be under half the real one."]}, "run_times": {"this_property": ["The learned potential PET-OMat, relaxations of a supercell with a vacancy (83 atoms, 2 defect positions): 55 s on 16 vCPUs (AMD EPYC).", "r²SCAN relaxation in a fixed cell, 9 runs (4 k-points): from 27 s (84 atoms, 5 steps) to 1.9 min (83 atoms, spin-polarised, 7 steps) on 16 vCPUs, summing to 8.0 min.", "r²SCAN single point, 17 runs (83 atoms): from 16 s (4 k-points) to 53 s (4 k-points, spin-polarised) on 16 vCPUs (AMD EPYC), summing to 12 min.", "r²SCAN single point, 2 runs (14 atoms): 6 s (24 k-points) and 17 s (48 k-points) on 4 vCPUs (Intel Xeon).", "Together these used 5.7 vCPU-hours.", "Its runs, timed or not, include those on the perfect crystal, but not any shared ones behind its element's energy."]}}